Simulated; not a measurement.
{"series": "Ions by the loss of L from Zr(OMe)4L (L neutral), in the gas", "what_changes": "the ligand L", "about": "These values are gathered from the members' own records, and the series may have further members that aren't given here. A pair of members is compared in the methods that have both. The methods disagree on it if two put it in opposite orders, each by more than any stated margin, and it's otherwise too close to tell if one is within that margin. Signs are counted likewise. A percentage is null where the mean size is within the margin. Agreement between methods doesn't show that they're right.", "quantities": [{"quantity": "the threshold at 0 K of dissociative ionisation, in eV", "methods_and_checks": ["A threshold is the least energy that an electron has to bring for the parts at rest, with no barrier or resonance calculated, and a negative one means that the step gives out energy. Single points in PySCF, in a triple-zeta basis with diffuse functions (quadruple zeta for CCSD(T)), on ωB97X-D3(BJ) structures, with a shared spin–orbit shift and, unless the value is vertical, zero-point energy. A member may never have been made. Each ion has the lowest form that any start reached. Other isomers weren't searched for, and may lie lower. The check that follows covers only the members that are marked as within it. On 16 measured thresholds of dissociative ionisation (of halomethanes, three hydrides and three carbonyls), ωB97M-V is off by a mean of 0.25 eV (2.1%), which passes the limit of 3% that was set beforehand, as do its trends."], "members": [{"member": "e⁻ + Zr(OMe)4(CO) → Zr(OMe)4⁺ + CO + 2 e⁻ (L = CO, carbonyl)", "ωB97M-V": 9.09, "PBE0-D3(BJ)": 8.93, "r²SCAN-D4": 8.77, "B2GP-PLYP-D3(BJ)": 9.14}, {"member": "e⁻ + Zr(OMe)4(PH3) → Zr(OMe)4⁺ + PH3 + 2 e⁻ (L = PH3, phosphine)", "ωB97M-V": 9.07, "PBE0-D3(BJ)": 8.93, "r²SCAN-D4": 8.77, "B2GP-PLYP-D3(BJ)": 9.2}, {"member": "e⁻ + Zr(OMe)4(NH3) → Zr(OMe)4⁺ + NH3 + 2 e⁻ (L = NH3, ammine)", "ωB97M-V": 9.54, "PBE0-D3(BJ)": 9.32, "r²SCAN-D4": 9.19, "B2GP-PLYP-D3(BJ)": 9.58}, {"member": "e⁻ + Zr(OMe)4(NHMe2) → Zr(OMe)4⁺ + HNMe2 + 2 e⁻ (L = NHMe2, dimethylamine)", "ωB97M-V": 9.71, "PBE0-D3(BJ)": 9.47, "r²SCAN-D4": 9.36, "B2GP-PLYP-D3(BJ)": 9.78}, {"member": "e⁻ + Zr(OMe)4(NCMe) → Zr(OMe)4⁺ + MeCN + 2 e⁻ (L = NCMe, acetonitrile)", "ωB97M-V": 9.28, "PBE0-D3(BJ)": 9.09, "r²SCAN-D4": 8.97, "B2GP-PLYP-D3(BJ)": 9.33}, {"member": "e⁻ + Zr(OMe)4(OH2) → Zr(OMe)4⁺ + H2O + 2 e⁻ (L = OH2, aqua)", "ωB97M-V": 9.39, "PBE0-D3(BJ)": 9.17, "r²SCAN-D4": 9.08, "B2GP-PLYP-D3(BJ)": 9.42}, {"member": "e⁻ + Zr(OMe)4(OMe2) → Zr(OMe)4⁺ + Me2O + 2 e⁻ (L = OMe2, dimethyl ether)", "ωB97M-V": 9.46, "PBE0-D3(BJ)": 9.19, "r²SCAN-D4": 9.11, "B2GP-PLYP-D3(BJ)": 9.51}, {"member": "e⁻ + Zr(OMe)4(SMe2) → Zr(OMe)4⁺ + Me2S + 2 e⁻ (L = SMe2, dimethyl sulfide)", "ωB97M-V": 9.38, "PBE0-D3(BJ)": 9.21, "r²SCAN-D4": 9.07, "B2GP-PLYP-D3(BJ)": 9.49}], "agreement": {"margin": 0.05, "all methods": {"on_each_member's_sign": {"agree": 8, "disagree": 0}, "on_each_pair's_order": {"agree": 24, "disagree": 0, "too_close_to_tell": 4}}, "PBE0-D3(BJ) against ωB97M-V": {"on_each_member's_sign": {"agree": 8, "disagree": 0}, "on_each_pair's_order": {"agree": 24, "disagree": 0, "too_close_to_tell": 4}, "mean_difference": -0.201, "mean_absolute_difference_as_percent_of_the_mean_size": 2.1, "mean_absolute_difference_in_changes_between_members_as_percent_of_their_mean_size": 20.5}, "r²SCAN-D4 against ωB97M-V": {"on_each_member's_sign": {"agree": 8, "disagree": 0}, "on_each_pair's_order": {"agree": 24, "disagree": 0, "too_close_to_tell": 4}, "mean_difference": -0.325, "mean_absolute_difference_as_percent_of_the_mean_size": 3.5, "mean_absolute_difference_in_changes_between_members_as_percent_of_their_mean_size": 9.3}, "B2GP-PLYP-D3(BJ) against ωB97M-V": {"on_each_member's_sign": {"agree": 8, "disagree": 0}, "on_each_pair's_order": {"agree": 25, "disagree": 0, "too_close_to_tell": 3}, "mean_difference": 0.0662, "mean_absolute_difference_as_percent_of_the_mean_size": 0.7, "mean_absolute_difference_in_changes_between_members_as_percent_of_their_mean_size": 15.2}}}, {"quantity": "the threshold at 0 K of dissociative attachment, with the electron on what remains, in eV", "methods_and_checks": ["A threshold is the least energy that an electron has to bring for the parts at rest, with no barrier or resonance calculated, and a negative one means that the step gives out energy. Single points in PySCF, in a triple-zeta basis with diffuse functions (quadruple zeta for CCSD(T)), on ωB97X-D3(BJ) structures, with a shared spin–orbit shift and, unless the value is vertical, zero-point energy. A member may never have been made. Each ion has the lowest form that any start reached. Other isomers weren't searched for, and may lie lower. Thresholds of attachment aren't checked against measurements."], "members": [{"member": "e⁻ + Zr(OMe)4(CO) → Zr(OMe)4⁻ + CO (L = CO, carbonyl)", "ωB97M-V": 0.63, "PBE0-D3(BJ)": 0.6, "r²SCAN-D4": 0.47, "B2GP-PLYP-D3(BJ)": 0.73}, {"member": "e⁻ + Zr(OMe)4(PH3) → Zr(OMe)4⁻ + PH3 (L = PH3, phosphine)", "ωB97M-V": 0.61, "PBE0-D3(BJ)": 0.6, "r²SCAN-D4": 0.46, "B2GP-PLYP-D3(BJ)": 0.78}, {"member": "e⁻ + Zr(OMe)4(NH3) → Zr(OMe)4⁻ + NH3 (L = NH3, ammine)", "ωB97M-V": 1.07, "PBE0-D3(BJ)": 0.99, "r²SCAN-D4": 0.89, "B2GP-PLYP-D3(BJ)": 1.16}, {"member": "e⁻ + Zr(OMe)4(NHMe2) → Zr(OMe)4⁻ + HNMe2 (L = NHMe2, dimethylamine)", "ωB97M-V": 1.25, "PBE0-D3(BJ)": 1.14, "r²SCAN-D4": 1.05, "B2GP-PLYP-D3(BJ)": 1.37}, {"member": "e⁻ + Zr(OMe)4(NCMe) → Zr(OMe)4⁻ + MeCN (L = NCMe, acetonitrile)", "ωB97M-V": 0.82, "PBE0-D3(BJ)": 0.76, "r²SCAN-D4": 0.66, "B2GP-PLYP-D3(BJ)": 0.92}, {"member": "e⁻ + Zr(OMe)4(OH2) → Zr(OMe)4⁻ + H2O (L = OH2, aqua)", "ωB97M-V": 0.93, "PBE0-D3(BJ)": 0.84, "r²SCAN-D4": 0.77, "B2GP-PLYP-D3(BJ)": 1.0}, {"member": "e⁻ + Zr(OMe)4(OMe2) → Zr(OMe)4⁻ + Me2O (L = OMe2, dimethyl ether)", "ωB97M-V": 1.0, "PBE0-D3(BJ)": 0.86, "r²SCAN-D4": 0.8, "B2GP-PLYP-D3(BJ)": 1.1}, {"member": "e⁻ + Zr(OMe)4(SMe2) → Zr(OMe)4⁻ + Me2S (L = SMe2, dimethyl sulfide)", "ωB97M-V": 0.92, "PBE0-D3(BJ)": 0.88, "r²SCAN-D4": 0.76, "B2GP-PLYP-D3(BJ)": 1.07}], "agreement": {"margin": 0.05, "all methods": {"on_each_member's_sign": {"agree": 8, "disagree": 0}, "on_each_pair's_order": {"agree": 24, "disagree": 0, "too_close_to_tell": 4}}, "PBE0-D3(BJ) against ωB97M-V": {"on_each_member's_sign": {"agree": 8, "disagree": 0}, "on_each_pair's_order": {"agree": 24, "disagree": 0, "too_close_to_tell": 4}, "mean_difference": -0.07, "mean_absolute_difference_as_percent_of_the_mean_size": 7.7, "mean_absolute_difference_in_changes_between_members_as_percent_of_their_mean_size": 20.5}, "r²SCAN-D4 against ωB97M-V": {"on_each_member's_sign": {"agree": 8, "disagree": 0}, "on_each_pair's_order": {"agree": 24, "disagree": 0, "too_close_to_tell": 4}, "mean_difference": -0.171, "mean_absolute_difference_as_percent_of_the_mean_size": 18.9, "mean_absolute_difference_in_changes_between_members_as_percent_of_their_mean_size": 8.4}, "B2GP-PLYP-D3(BJ) against ωB97M-V": {"on_each_member's_sign": {"agree": 8, "disagree": 0}, "on_each_pair's_order": {"agree": 25, "disagree": 0, "too_close_to_tell": 3}, "mean_difference": 0.113, "mean_absolute_difference_as_percent_of_the_mean_size": 12.4, "mean_absolute_difference_in_changes_between_members_as_percent_of_their_mean_size": 14.7}}}]}